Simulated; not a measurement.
{"formula": "Cd5TeSe4", "space_group": "P3m1", "property": "lattice thermal conductivity", "of": {"temperature_K": 300}, "method": {"name": "the phonons' Boltzmann equation with three-phonon, four-phonon and isotope scattering, and wave-like tunnelling between branches, on forces from r²SCAN+rVV10", "program": "The DFT code, phono3py 4.13 and FourPhonon 1.3, with our own scripts for the force constants", "known_error": "In our test of r²SCAN near 300 K on 44 crystals that are bonded in three dimensions, it lay typically 13% above single crystals' measured values and 50% above polycrystals', and one in ten was off by a factor of 2."}, "notes": ["Te and Se are ordered here on sites with like surroundings, over which a real sample may mix them at random. The conductivity is the ordered model's. Scattering by disorder is left out, so the disordered alloy's may be several times lower, above all where it mixes unlike masses.", "The conductivity is a mean over directions, for the perfect lattice as it is at 0 K, whether or not that survives to this temperature.", "The force constants were fitted to the forces in 70 randomly displaced supercells, with Born charges found by perturbation theory with r²SCAN.", "The strongest bonds set the cubic forces' share, which says little of a loosely held atom.", "The carriers' medians are weighted by the heat that each mode carries, and that of the free path needn't be the product of the other two. These medians follow whichever modes still carry the heat, so more scattering can raise them.", "Branches are counted from the lowest at each wavevector.", "The phonons' mesh has 363 wavevectors, and a listed mode's share of the heat is that of all its equivalent wavevectors together. The modes nearest Γ also stand for the longer waves that the mesh misses, so their shares, and those of the lowest frequencies, depend on the mesh. The four-phonon rates are sampled at random, so the lifetime and share of a mode that is scattered mostly that way can be far off.", "Tunnelling between branches is in the conductivity, and is left out of the shares of the heat and of the medians.", "An element's sites are numbered in the order in which the structure lists them.", "Wavevectors q are in the reciprocal axes of the conventional cell.", "The values leave out spin–orbit coupling.", "The remaining notes are on the crystal's structure and ground state.", "The ground state's band edges weren't searched for again with spin–orbit coupling, so its gap with that may be too wide. The ground state's two gaps alone don't show whether spin–orbit coupling has inverted the bands.", "With spin–orbit coupling a gap in r²SCAN+rVV10 is usually too narrow, unless the bands are inverted, so it needn't be nearer the real one than the gap without."], "caution": "Some of these results are doubtful; see the notes after them.", "values": {"conductivity_W_per_m_K": 3.1, "conductivity_by_axis_W_per_m_K": {"a": 3.4, "b": 3.4, "c": 2.5}, "isotopically_pure_conductivity_W_per_m_K": 3.1, "conductivity_in_100_nm_grains_W_per_m_K": 1.9, "conductivity_by_axis_within_one_100_nm_grain_W_per_m_K": {"a": 2.2, "b": 2.2, "c": 1.3}, "frequency_below_which_heat_is_carried_in_100_nm_grains_cm-1": {"50%": 37, "90%": 98}, "percent_of_heat_by_the_lowest_three_branches_in_100_nm_grains": 19, "lattice_thermal_diffusivity_mm2_per_s": 2.3, "isochoric_heat_capacity_MJ_per_m3_K": 1.35, "heat_carriers": {"median_free_path_nm": 57, "median_speed_km_per_s": 1.4, "median_lifetime_ps": 39, "percent_of_heat_capacity_that_carries_half_the_heat": 1.3}, "frequency_below_which_heat_is_carried_cm-1": {"50%": 28, "90%": 79}, "percent_of_heat_by_frequency_cm-1": {"0 to 20": 28, "20 to 40": 44, "40 to 60": 15, "60 to 80": 3, "80 to 100": 4, "100 to 120": 5, "over 120": 1}, "percent_of_heat_by_branch": {"1": 10, "2": 13, "3": 6, "4": 8, "5": 8, "6": 3, "7 to 60": 53}, "modes_that_carry_the_most_heat": [{"branch": 9, "at": "q = (1/11, 0, 0)", "equivalent_wavevectors": 6, "frequency_cm-1": 28, "speed_km_per_s": 3.3, "lifetime_ps": 66, "percent_of_heat": 6.7}, {"branch": 5, "at": "q = (0, 0, 1/3)", "equivalent_wavevectors": 2, "frequency_cm-1": 12, "speed_km_per_s": 3.8, "lifetime_ps": 310, "percent_of_heat": 3.9}, {"branch": 2, "at": "q = (1/11, 0, 0)", "equivalent_wavevectors": 6, "frequency_cm-1": 12, "speed_km_per_s": 1.5, "lifetime_ps": 160, "percent_of_heat": 3.1}, {"branch": 10, "at": "q = (0, 0, 1/3)", "equivalent_wavevectors": 2, "frequency_cm-1": 24, "speed_km_per_s": 3.7, "lifetime_ps": 150, "percent_of_heat": 3.1}, {"branch": 1, "at": "q = (1/11, 0, 0)", "equivalent_wavevectors": 6, "frequency_cm-1": 11, "speed_km_per_s": 1.3, "lifetime_ps": 150, "percent_of_heat": 2.4}, {"branch": 2, "at": "q = (1/11, 0, 1/3)", "equivalent_wavevectors": 6, "frequency_cm-1": 12, "speed_km_per_s": 1.3, "lifetime_ps": 150, "percent_of_heat": 2.1}, {"branch": 1, "at": "q = (1/11, 0, 1/3)", "equivalent_wavevectors": 6, "frequency_cm-1": 12, "speed_km_per_s": 1.4, "lifetime_ps": 120, "percent_of_heat": 1.9}, {"branch": 2, "at": "q = (0, 1/11, 1/3)", "equivalent_wavevectors": 6, "frequency_cm-1": 12, "speed_km_per_s": 1.3, "lifetime_ps": 140, "percent_of_heat": 1.8}], "heat_capacity_weighted_anharmonic_linewidth_percent_of_frequency": 3.1, "cubic_forces_at_classical_thermal_displacements_percent_of_harmonic": 25, "four_phonon_percent_of_heat_carrying_phonons_scattering": 32, "tunnelling_percent_of_conductivity": 5}, "structure": {"cell": {"a": 4.374, "c": 35.711}, "sites": [["Cd", "1a", 0, 0, 0], ["Cd", "1a", 0, 0, 0.1949], ["Cd", "1a", 0, 0, 0.3898], ["Cd", "1a", 0, 0, 0.5847], ["Cd", "1a", 0, 0, 0.7922], ["Cd", "1b", "1/3", "2/3", 0.0975], ["Cd", "1b", "1/3", "2/3", 0.2923], ["Cd", "1b", "1/3", "2/3", 0.4872], ["Cd", "1b", "1/3", "2/3", 0.6817], ["Cd", "1b", "1/3", "2/3", 0.8895], ["Te", "1a", 0, 0, 0.7133], ["Te", "1a", 0, 0, 0.921], ["Se", "1a", 0, 0, 0.1207], ["Se", "1a", 0, 0, 0.3155], ["Se", "1a", 0, 0, 0.5104], ["Se", "1b", "1/3", "2/3", 0.0233], ["Se", "1b", "1/3", "2/3", 0.2181], ["Se", "1b", "1/3", "2/3", 0.413], ["Se", "1b", "1/3", "2/3", 0.6078], ["Se", "1b", "1/3", "2/3", 0.8156]], "relaxed_in": "r²SCAN+rVV10", "starting_structure": "a calculated one from the Alexandria database"}, "ground_state": {"method": "r²SCAN+rVV10", "program": "dft", "energy_above_hull_meV_per_atom": 12, "magnetic_order": "none"}, "notes_on_the_results": {"notes": ["The conductivity would be 75% higher without four-phonon scattering, and 1% lower in the relaxation-time approximation. The rise without four-phonon scattering is more than those collisions' share suggests, partly since it rests on modes with little other scattering, which are sampled coarsely.", "Our own correction for the longest sound waves, which phono3py's mesh samples poorly, gives 7% of the conductivity.", "The grains' walls are taken to scatter every phonon. The conductivity in grains includes 0.17 W/(m K) of tunnelling, which was calculated again with the walls' scattering added to the modes' widths. The values by axis within one grain include tunnelling.", "Tunnelling isn't calculated again for the mean values without four-phonon scattering and with one isotope of each element, but is held at 0.17 W/(m K).", "By the fitted force constants, the lowest optical mode at Γ is 13 cm⁻¹, moving the atoms mostly perpendicular to c, with 57% of its kinetic energy on Cd (11% on Cd4 and 11% on Cd6), 31% on Se and 12% on Te (10% on Te1); and the lowest mode of the waves that double the cell, at A, is 6 cm⁻¹, moving the atoms mostly perpendicular to c, with 58% of its kinetic energy on Cd (11% on Cd3 and 10% on Cd8) and 36% on Se. Under 40 cm⁻¹ the fit can be off by tens of cm⁻¹, and can hide a weak instability. A mode can be low because its atoms are heavy, so these shares needn't show which atom is held most loosely.", "In its harmonic spectrum, by frozen waves, a mode at Γ or on the zone's boundary is too soft, beside the calculation's noise, to be sure of its frequency or that it's real.", "The remaining notes are on the crystal's structure and ground state.", "In r²SCAN+rVV10, a gap as narrow as this crystal's is often half the real one, or less."]}, "run_times": {"this_property": ["Drawing of randomly displaced supercells: 2 s on 4 vCPUs (AMD EPYC).", "r²SCAN+rVV10 single point, 74 runs: from 58 s (80 atoms, 12 k-points) to 2.5 min (100 atoms, 12 k-points) on 16 vCPUs (AMD EPYC), summing to 2.0 h.", "r²SCAN DFPT permittivity and Born charges with their ground state (20 atoms, 144 k-points, further k-points of its own for the field's response): 3.2 min on 16 vCPUs (AMD EPYC).", "phono3py and FourPhonon, phonon Boltzmann transport with three-phonon scattering and randomly sampled four-phonon processes, after a fit of force constants to given forces (20 atoms, 363 three-phonon q-points): 7.7 min on 16 vCPUs (AMD EPYC).", "Together these used 34 vCPU-hours."]}}